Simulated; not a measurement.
{"formula": "Ca3Cu5Ga6", "space_group": "Pmmn", "property": "plasma frequency and Fermi velocity", "method": {"name": "r²SCAN", "program": "The DFT code and BoltzTraP2 26.3.1", "known_error": "In our tests on 28 metals, its plasma frequencies missed the measured ones by 13% in the median and were mostly too high, most of all in the magnets Fe and FeSn, at 1.7 and 2.6 times the measured."}, "notes": ["BoltzTraP2 interpolated the bands from 3680 irreducible k-points. The sums over the Fermi surface are at 300 K, without spin–orbit coupling. The plasma frequency is Drude's, unscreened. All electrons are taken to have one mean free path λ, which isn't calculated. Correlations that make electrons heavier are left out."], "values": {"plasma_frequency_eV": 4.29, "rms_fermi_velocity_1e5_m_per_s": 5.66, "resistivity_times_mean_free_path_1e-16_ohm_m2": 16.2, "lowest_plasma_frequency_eV": 2.9, "highest_plasma_frequency_eV": 5.39, "resistivity_times_mean_free_path_along_best_axis_1e-16_ohm_m2": 10.6, "resistivity_times_mean_free_path_along_worst_axis_1e-16_ohm_m2": 31.0}, "structure": {"origin_choice": 2, "cell": {"a": 4.169, "b": 12.431, "c": 9.249}, "sites": [["Ca", "2a", 0.25, 0.25, 0.2389], ["Ca", "4e", 0.25, 0.5543, 0.2577], ["Cu", "2a", 0.25, 0.25, 0.7138], ["Cu", "4e", 0.25, 0.1394, 0.9542], ["Cu", "4e", 0.25, 0.5898, 0.633], ["Ga", "2b", 0.25, 0.75, 0.0699], ["Ga", "2b", 0.25, 0.75, 0.4711], ["Ga", "4e", 0.25, 0.102, 0.5142], ["Ga", "4e", 0.25, 0.5693, 0.9144]], "relaxed_in": "r²SCAN", "starting_structure": "a calculated one from the Alexandria database"}, "ground_state": {"method": "r²SCAN", "program": "dft", "energy_above_hull_meV_per_atom": 39, "magnetic_order": "none"}, "notes_on_the_results": {"notes": ["The plasma frequency is 5.39 eV along a, 4.22 along b and 2.90 along c, with a root mean square of 4.29. On their own k-mesh, these sums have 0.38 states per eV and atom at the Fermi level.", "The resistivity times λ is 10.6 × 10⁻¹⁶ Ω m² along a, 17.1 along b and 31.0 along c, with a harmonic mean of 16.2."]}, "run_times": {"this_property": ["r²SCAN single point with band energies, 19 runs (28 atoms, 120 k-points): from 51 s (bands at 40 k-points) to 4.2 min (bands at 320 k-points) on 16 vCPUs, summing to 47 min.", "BoltzTraP2, band interpolation and Boltzmann transport, 5 runs (28 atoms, 15 bands): from 3 s (40 irreducible k-points) to 12 s (1,392 irreducible k-points) on 4 vCPUs, summing to 27 s.", "BoltzTraP2, band interpolation and Boltzmann transport (28 atoms, 15 bands, 3,680 irreducible k-points): 47 s on 32 vCPUs (Intel Xeon).", "Together these used 13 vCPU-hours."]}}